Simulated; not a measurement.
{"formula": "NbPtBe", "space_group": "Pnma", "property": "barrier to an atom's migration", "of": {"atom": "Be", "mechanism": "interstitial", "path": "the easiest"}, "method": {"name": "r²SCAN in a supercell, on paths from nudged elastic bands in the learned potential PET-MAD", "program": "The DFT code, with UPET 0.3.1 and ASE 3.30 for the paths"}, "notes": ["The barrier is the least energy, above the lowest form of one isolated interstitial, at which the hops that were found join into an endless path. The energy to make the interstitial, its binding to other defects, and zero-point motion are left out.", "The supercell has 48 atoms and repeats every 9.5 Å, with the crystal's lattice held. The interstitial is neutral, since the crystal is a metal.", "The potential's own values and the hops' lengths come from structures that the learned potential PET-MAD relaxed and DFT didn't. The potential was trained on r²SCAN.", "Within one search, any second potential only recalculates the energies, with no atom moved, and its figures aren't given here.", "Fixed settings of the search for hops, unless a run says otherwise: BFGS relaxes the defect's forms to 0.015 eV/Å or for 150 steps, whichever comes first. A band starts with 5 to 9 images between its ends, and has springs of 1 eV/Å² and the improved tangent. FIRE moves it to 0.3 eV/Å or for 25 steps, and then, with its top image climbing and looser limits for the others, to 0.04 eV/Å or for 80 steps. A band that passes a resting place is split there. A top image that hasn't settled is then moved on its own, by BFGS. A hop is given up if its ends relax to other places, if over 0.12 eV/Å is left on its top image, or if an atom jumps over 2.2 Å between images. In a larger cell BFGS relaxes each form and saddle to 0.01 eV/Å or for 110 steps, with a saddle kept from moving along its band. Any band still running 120 minutes into the search is stopped, and so is any relaxation at 180 minutes.", "Fixed settings of DFT's correction of a hop: it takes up to 10 quasi-Newton steps, which start from the potential's force constants and move no atom over 0.2 Å. They end once the next is predicted to change the energy by under 0.02 eV, or 0.06 after the last that is allowed, and that change is added. A saddle whose first forces reach 0.15 eV/Å (rms) is also tested by a step off it.", "The values leave out spin–orbit coupling."], "caution": "Some of these results are doubtful; see the notes after them.", "structure": {"cell": {"a": 6.385, "b": 3.55, "c": 7.197}, "sites": [["Nb", "4c", 0.0205, 0.25, 0.1681], ["Pt", "4c", 0.1508, 0.25, 0.5685], ["Be", "4c", 0.2758, 0.25, 0.8736]], "relaxed_in": "r²SCAN", "starting_structure": "a calculated one from the Open Quantum Materials Database"}, "values": {"barrier_eV": 0.85, "path_crosses_the_crystal": "along a", "hops_calculated_in_DFT": [{"between": "form A and form B", "atoms_move_by_Å": [2.0, 1.8], "saddle_above_the_lowest_form_eV": 0.82}, {"between": "form A and form A", "atoms_move_by_Å": [2.0, 1.95], "saddle_above_the_lowest_form_eV": 0.85}, {"between": "form A and form B", "atoms_move_by_Å": [1.95, 1.8], "saddle_above_the_lowest_form_eV": 1.37}, {"between": "form B and form B", "length_Å": 2.94, "saddle_above_the_lowest_form_eV": 1.48}], "energy_above_the_lowest_form_eV": {"form A": 0.0, "form B": 0.19}, "neighbours_of_the_atom_that_moves_farthest": {"at_the_limiting_saddle": "1 Be at 1.86 Å and 4 Pt at 2.12 to 2.34 Å", "nearest_other_atom_there": "Nb at 2.34 Å"}, "by_the_learned_potential_alone": {"barrier_without_size_correction_eV": null, "energies_along_the_limiting_hop_without_size_correction_eV": [0.0, 0.36, 0.71, 0.73, 0.61, 0.3, 0.01], "limiting_hop_bows_by_Å": 0.3}}, "ground_state": {"method": "r²SCAN", "program": "dft", "energy_above_hull_meV_per_atom": 0, "magnetic_order": "none"}, "notes_on_the_results": {"notes": ["As the potential relaxes it in this supercell, without DFT, the interstitial can rest in several forms. Form A is at (0.03, 0.75, 0.16), with 2 Be at 1.99 to 2.07 Å, 2 Pt at 2.14 to 2.24 Å and 3 Nb at 2.19 to 2.40 Å. Form B, which is 0.27 eV higher, is at (0.37, 0.25, 0.11), with 1 Be at 1.95 Å and 3 Pt at 2.02 to 2.24 Å.", "The barrier isn't corrected for the strain between the defect and its periodic copies, which is often worth 0.1 eV. The potential's correction, from a cell of 288 atoms (16.3 Å), wasn't applied, since its energies, on structures that it relaxed and DFT didn't, shift there against each other by up to 1.35 eV, which is more than strain would explain, so the cell's size may matter more than usual.", "On the potential's interstitial and saddle, r²SCAN found forces of 0.16 eV/Å (rms). Relaxing them in r²SCAN moved atoms by up to 0.19 Å. That took 1 step for the interstitial and 3 steps for the saddle.", "No barrier is given for all three directions, since one candidate hop was only screened, and not followed to its saddle, and the learned potential errs too much for this defect to be sure that this hop isn't the lowest.", "The potential's own barrier has no value, since the top of a hop that may decide the barrier changes from 1.61 to 0.35 eV between supercells of 48 and 288 atoms. Taken as they stand, its energies give 0.73 eV in this supercell.", "The search follows a limited number of forms and hops, and can miss a lower path. Of 16 candidate hops, 9 were followed to a saddle."]}, "run_times": {"this_property": ["The learned potential PET-MAD, relaxations and nudged elastic bands for an interstitial's hops (49 atoms, at least 9 paths, minima and saddles relaxed again with 289 atoms): 19 min on 16 vCPUs (AMD EPYC).", "The learned potential PET-MAD, finite-difference Hessian to precondition DFT's steps, 6 runs (49 atoms): 30 to 31 s each on 4 vCPUs (AMD EPYC), summing to 3.1 min.", "r²SCAN single point, 20 runs (49 atoms, 105 k-points): 56 s to 5.6 min each on 16 vCPUs, summing to 35 min.", "Together these used 15 vCPU-hours."]}}